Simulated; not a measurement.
{"material": "amorphous SiO₂/largely crystalline HfO₂ with an oxide layer of 75% Ti and 25% Bi", "family": "dipole layers between amorphous silica and largely crystalline hafnia", "design": {"dopant": "Ti", "codopant": "Bi", "share": 25}, "added_cations_1e14_per_cm2": {"Bi": 1.81, "Ti": 5.44}, "method": "Learned potentials made this structure. NEP89 quenched the two films, and PET-MAD relaxed them, and then, with every mass set to 25 u, melted the middle of the stack at 5000 K, held it at 3200 K for 4.5 ps, cooled it to 1400 K in 9 ps and then to 100 K, and relaxed it. r²SCAN at 500 eV (PAW, Γ point, dipole correction) then relaxed it for up to 12 steps, towards 0.12 eV/Å. Atoms tagged 0 stayed where the potentials put them, and those tagged 2 moved as one body. The undoped stacks' and crystalline oxides' values were calculated beforehand in the DFT code, with the same PAW files. A threshold shift is the vacuum step of a blank, which is the same stack with a layer of HfO₂, less this stack's.", "check_against_measurements": "This method missed its check: for six elements, differences between mean shifts were 0.32 V off, where 0.25 was allowed and predicting no change gives 0.44. That supports a large change's direction, and not its size. The other quantities are unchecked. No measured shift was compared for Bi. Measured with Ti alone, in other stacks: about +0.25 V for 1 nm of its oxide (Maeng et al., Applied Physics Letters 96, 082905, 2010).", "limits": "There is no silicon channel, gate metal or fixed charge, and the layer was put at the interface by hand. The potentials have no explicit long-range electrostatics. PET-MAD's energies favour large dipoles more than r²SCAN's do, so it probably exaggerates differences between layers. The slab's free faces can set its gap. The melt's height is fixed by an assumed volume for each oxide, which the added thickness mostly repeats.", "note": "This is one small glass. Its step scatters from glass to glass by 0.6 to 1.2 V, depending on the layer, so only the mean of many is a prediction. A state's shares are as the DFT code divides it among the atoms, and another division would give other shares.", "zero_of_the_shifts": "The blank only adds HfO₂ to HfO₂, which should shift nothing, yet its vacuum step lies 0.26 ± 0.05 V from that of the stack with no layer, for an unknown cause. So the zero of these shifts is unsure by about that much, and those from the blank were mostly more negative than the measured ones.", "threshold_shift_of_all_cells_V": {"mean": -0.28, "standard_error": 0.057, "cells": 126, "mean_from_the_stack_with_no_layer": -0.018}, "r2SCAN": {"vacuum_step_hafnia_less_silica_eV": -1.1, "slab_gap_eV": 3.324, "highest_filled_state_shares": {"O": 0.95, "Si": 0.0, "Hf": 0.05, "Ti": 0.0, "Bi": 0.0}, "lowest_empty_state_shares": {"O": 0.19, "Si": 0.0, "Hf": 0.01, "Ti": 0.77, "Bi": 0.02}, "threshold_shift_V": -0.508, "largest_force_left_eV_per_angstrom": 0.093, "dopants": {"Bi": {"effective_coordination_number": 4.06, "oxygen_bond_angstrom": 2.249, "share_of_its_oxygens_on_Si": 0.22, "share_of_its_oxygens_on_Hf": 0.78}, "Ti": {"effective_coordination_number": 4.17, "oxygen_bond_angstrom": 1.856, "share_of_its_oxygens_on_Si": 0.23, "share_of_its_oxygens_on_Hf": 0.59}}, "Si_O_Si_bridges": 45, "oxygens_on_one_Si": 6, "O_O_bonds": 0}, "structure_from_the_learned_potentials": {"cell_angstrom": [10.5, 10.5, 29.0], "elements": "O O O Si O Si O Si O O O Si Si O Si O Si O O Si O O O Si Si O O O Si Si O Si O Si O Si O Si O Si O O Si O Si O O O O Si O O O O O O O O O O Si O Si O Si O O O O O Si O Hf Hf O Hf O O O O O O Hf O Hf Hf O Hf O Hf O O O O O Hf Hf Hf O O Hf O Hf O O O O Hf Hf O O O Hf O O O Hf O O Hf O O O Hf O O O O O O Hf O Hf O O O Hf O O Hf O O Hf O O O Ti O Ti Bi O O O O Ti Ti Ti O O Ti O Bi O O O O O", "tags": "11101001101000111110100100000011100101010110010010110101001111001000111022211212212212111122111211121212112121212212112221222121211121221212122111111111111111111111111", "positions_angstrom": [[2.374, 5.989, 9.872], [4.386, 9.993, 14.383], [4.786, 0.542, 9.893], [3.048, 6.274, 8.427], [5.422, 5.551, 9.602], [3.704, 4.766, 5.961], [3.866, 1.414, 7.472], [4.443, 10.221, 12.811], [0.647, 8.781, 12.348], [5.513, 8.206, 5.347], [6.423, 4.622, 11.832], [8.765, 9.824, 6.279], [5.03, 0.634, 8.289], [2.208, 0.648, 5.523], [2.064, 8.92, 11.523], [5.474, 9.15, 12.156], [5.595, 7.032, 8.969], [7.635, 9.965, 10.873], [8.735, 1.543, 9.694], [8.962, 6.721, 6.471], [4.771, 3.134, 10.351], [8.94, 5.704, 7.75], [10.147, 10.12, 5.435], [2.39, 4.997, 11.161], [7.987, 1.631, 8.266], [7.657, 6.452, 5.5], [0.04, 3.918, 8.908], [5.44, 9.821, 7.397], [5.764, 9.775, 5.79], [8.961, 4.293, 8.547], [2.912, 10.108, 12.25], [6.798, 8.676, 11.364], [1.228, 1.407, 9.149], [3.611, 1.467, 5.871], [2.461, 5.691, 5.358], [5.114, 4.631, 10.89], [8.666, 0.412, 7.469], [9.843, 2.411, 12.498], [1.766, 6.825, 7.605], [0.99, 10.283, 9.097], [6.324, 6.992, 7.544], [8.156, 4.284, 9.96], [5.325, 1.733, 10.921], [6.371, 1.542, 8.339], [6.106, 6.777, 5.939], [9.414, 0.827, 12.212], [8.414, 3.063, 7.617], [5.112, 5.533, 5.535], [2.025, 9.354, 9.959], [1.471, 6.856, 5.996], [6.379, 7.948, 9.997], [10.105, 9.949, 9.893], [4.819, 0.511, 5.195], [4.871, 1.225, 12.384], [8.879, 8.308, 6.876], [6.886, 2.137, 11.146], [3.632, 4.993, 7.582], [3.628, 3.132, 5.549], [1.412, 5.189, 12.459], [0.106, 2.706, 11.157], [8.985, 0.292, 10.699], [2.328, 5.883, 14.778], [1.202, 9.896, 5.941], [1.726, 8.403, 5.462], [7.57, 3.611, 11.328], [1.096, 9.805, 7.546], [4.09, 7.516, 8.625], [7.354, 10.024, 5.463], [8.595, 3.432, 12.557], [2.235, 3.576, 10.364], [0.909, 2.874, 9.8], [10.402, 6.494, 5.729], [4.103, 9.391, 23.371], [9.36, 9.386, 23.383], [5.25, 0.638, 23.805], [2.876, 9.042, 19.723], [9.509, 0.912, 19.668], [0.323, 2.386, 21.987], [9.416, 7.715, 16.624], [5.575, 5.89, 21.986], [5.246, 4.14, 23.8], [1.89, 8.539, 14.766], [4.099, 5.887, 23.371], [8.106, 2.386, 21.8], [1.132, 0.505, 17.954], [1.441, 0.638, 22.269], [7.979, 4.221, 16.206], [0.204, 7.611, 18.346], [4.013, 7.074, 19.214], [8.039, 6.013, 19.666], [0.326, 9.387, 21.988], [8.101, 5.889, 21.8], [10.053, 9.559, 18.25], [9.674, 3.637, 19.297], [1.749, 4.495, 19.883], [1.436, 7.636, 22.265], [5.729, 0.561, 18.443], [3.502, 2.507, 16.735], [6.718, 7.529, 20.091], [2.81, 0.642, 23.744], [8.857, 9.735, 16.442], [0.003, 7.632, 23.798], [5.595, 7.949, 18.278], [5.245, 7.638, 23.802], [0.447, 4.334, 16.056], [6.935, 0.617, 20.164], [8.064, 0.638, 23.762], [3.466, 9.308, 15.97], [4.1, 2.387, 23.373], [1.807, 0.251, 19.866], [2.848, 5.884, 21.782], [2.073, 9.032, 17.801], [1.437, 4.136, 22.266], [2.854, 9.398, 21.783], [9.184, 9.273, 14.418], [5.581, 9.39, 21.992], [8.228, 2.451, 19.74], [5.186, 9.638, 17.03], [2.806, 4.139, 23.739], [9.358, 2.383, 23.383], [0.321, 5.885, 21.983], [9.294, 7.692, 19.832], [8.06, 7.638, 23.756], [6.691, 4.138, 22.282], [0.002, 4.134, 23.801], [0.027, 0.278, 16.187], [2.853, 2.385, 21.782], [7.065, 4.24, 20.147], [2.806, 7.64, 23.734], [2.655, 3.154, 14.976], [8.568, 9.656, 19.764], [5.388, 2.431, 15.99], [9.355, 5.884, 23.382], [7.634, 6.762, 14.99], [8.06, 4.137, 23.756], [8.11, 9.395, 21.801], [0.645, 4.268, 18.163], [0.007, 0.635, 23.803], [1.44, 7.707, 20.124], [6.695, 0.639, 22.286], [1.517, 2.482, 17.791], [5.58, 2.388, 21.992], [6.69, 7.639, 22.283], [9.53, 5.796, 18.166], [7.432, 9.473, 18.084], [4.294, 1.827, 18.475], [1.524, 7.031, 13.436], [10.244, 6.645, 13.781], [7.158, 2.516, 16.24], [3.777, 5.023, 19.826], [3.555, 4.527, 17.377], [3.883, 5.078, 11.792], [2.702, 0.608, 16.475], [7.84, 0.912, 15.81], [1.257, 4.075, 14.508], [8.717, 7.577, 13.801], [2.966, 6.019, 16.506], [4.187, 7.368, 16.571], [2.697, 7.521, 12.046], [8.281, 5.998, 16.535], [0.242, 2.575, 13.796], [0.646, 10.295, 14.062], [6.98, 6.4, 17.813], [4.826, 9.512, 19.454], [7.142, 2.129, 18.054], [1.547, 6.233, 17.613], [7.758, 7.746, 12.26]]}, "structure_after_r2SCAN": {"cell_angstrom": [10.5, 10.5, 29.0], "elements": "O O O Si O Si O Si O O O Si Si O Si O Si O O Si O O O Si Si O O O Si Si O Si O Si O Si O Si O Si O O Si O Si O O O O Si O O O O O O O O O O Si O Si O Si O O O O O Si O Hf Hf O Hf O O O O O O Hf O Hf Hf O Hf O Hf O O O O O Hf Hf Hf O O Hf O Hf O O O O Hf Hf O O O Hf O O O Hf O O Hf O O O Hf O O O O O O Hf O Hf O O O Hf O O Hf O O Hf O O O Ti O Ti Bi O O O O Ti Ti Ti O O Ti O Bi O O O O O", "tags": "11101001101000111110100100000011100101010110010010110101001111001000111022211212212212111122111211121212112121212212112221222121211121221212122111111111111111111111111", "positions_angstrom": [[2.384, 5.985, 9.869], [4.34, 9.983, 14.364], [4.773, 0.56, 9.892], [3.048, 6.274, 8.427], [5.44, 5.577, 9.621], [3.704, 4.766, 5.961], [3.866, 1.414, 7.472], [4.392, 10.257, 12.798], [0.623, 8.756, 12.316], [5.513, 8.206, 5.347], [6.435, 4.618, 11.847], [8.765, 9.824, 6.279], [5.03, 0.634, 8.289], [2.208, 0.648, 5.523], [2.046, 8.917, 11.51], [5.43, 9.212, 12.116], [5.595, 7.046, 8.966], [7.637, 9.964, 10.872], [8.717, 1.554, 9.703], [8.962, 6.721, 6.471], [4.795, 3.162, 10.328], [8.94, 5.704, 7.75], [10.147, 10.12, 5.435], [2.401, 4.982, 11.144], [7.987, 1.631, 8.266], [7.657, 6.452, 5.5], [0.04, 3.918, 8.908], [5.44, 9.821, 7.397], [5.764, 9.775, 5.79], [8.961, 4.293, 8.547], [2.861, 10.124, 12.242], [6.757, 8.707, 11.352], [1.24, 1.41, 9.116], [3.611, 1.467, 5.871], [2.461, 5.691, 5.358], [5.132, 4.646, 10.897], [8.666, 0.412, 7.469], [9.864, 2.39, 12.478], [1.766, 6.825, 7.605], [0.993, 10.289, 9.089], [6.324, 6.992, 7.544], [8.148, 4.278, 9.956], [5.301, 1.753, 10.923], [6.371, 1.542, 8.339], [6.106, 6.777, 5.939], [9.408, 0.818, 12.203], [8.414, 3.063, 7.617], [5.112, 5.533, 5.535], [2.021, 9.353, 9.948], [1.471, 6.856, 5.996], [6.355, 8.0, 9.972], [10.104, 9.964, 9.881], [4.819, 0.511, 5.195], [4.794, 1.274, 12.38], [8.879, 8.308, 6.876], [6.867, 2.129, 11.177], [3.632, 4.993, 7.582], [3.628, 3.132, 5.549], [1.404, 5.168, 12.418], [0.157, 2.658, 11.152], [8.98, 0.292, 10.691], [2.275, 5.861, 14.734], [1.202, 9.896, 5.941], [1.726, 8.403, 5.462], [7.57, 3.599, 11.324], [1.096, 9.805, 7.546], [4.09, 7.516, 8.625], [7.354, 10.024, 5.463], [8.63, 3.427, 12.522], [2.256, 3.567, 10.339], [0.924, 2.87, 9.782], [10.402, 6.494, 5.729], [4.066, 9.321, 23.334], [9.322, 9.316, 23.346], [5.212, 0.568, 23.768], [2.853, 8.976, 19.69], [9.466, 0.836, 19.638], [0.286, 2.316, 21.95], [9.39, 7.649, 16.596], [5.538, 5.82, 21.949], [5.208, 4.071, 23.763], [1.843, 8.496, 14.74], [4.061, 5.817, 23.334], [8.068, 2.316, 21.763], [1.093, 0.44, 17.934], [1.403, 0.568, 22.232], [7.962, 4.157, 16.167], [0.178, 7.544, 18.327], [3.984, 7.007, 19.186], [7.992, 5.953, 19.626], [0.289, 9.318, 21.951], [8.063, 5.82, 21.763], [10.021, 9.484, 18.225], [9.633, 3.532, 19.21], [1.697, 4.434, 19.842], [1.398, 7.567, 22.228], [5.706, 0.489, 18.384], [3.472, 2.442, 16.714], [6.678, 7.462, 20.052], [2.772, 0.573, 23.707], [8.819, 9.665, 16.417], [-0.035, 7.562, 23.761], [5.563, 7.882, 18.235], [5.208, 7.568, 23.765], [0.449, 4.302, 16.011], [6.894, 0.547, 20.117], [8.026, 0.568, 23.725], [3.426, 9.252, 15.939], [4.063, 2.317, 23.336], [1.771, 0.178, 19.832], [2.811, 5.814, 21.745], [2.052, 8.979, 17.77], [1.399, 4.066, 22.229], [2.817, 9.329, 21.746], [9.145, 9.23, 14.395], [5.543, 9.321, 21.955], [8.179, 2.38, 19.699], [5.155, 9.564, 16.979], [2.768, 4.069, 23.702], [9.32, 2.314, 23.346], [0.283, 5.815, 21.946], [9.254, 7.617, 19.798], [8.023, 7.568, 23.72], [6.654, 4.068, 22.245], [-0.035, 4.065, 23.764], [-0.022, 0.227, 16.165], [2.816, 2.316, 21.745], [7.038, 4.176, 20.106], [2.769, 7.57, 23.697], [2.678, 3.15, 14.942], [8.528, 9.582, 19.733], [5.359, 2.37, 15.957], [9.317, 5.814, 23.345], [7.607, 6.724, 14.971], [8.022, 4.067, 23.719], [8.072, 9.326, 21.764], [0.615, 4.195, 18.124], [-0.031, 0.565, 23.766], [1.412, 7.642, 20.084], [6.658, 0.569, 22.249], [1.485, 2.415, 17.749], [5.542, 2.318, 21.956], [6.653, 7.569, 22.246], [9.5, 5.724, 18.132], [7.395, 9.387, 18.049], [4.26, 1.747, 18.432], [1.484, 7.016, 13.39], [10.206, 6.626, 13.719], [7.123, 2.458, 16.201], [3.729, 4.962, 19.783], [3.516, 4.459, 17.373], [3.887, 5.071, 11.793], [2.661, 0.552, 16.429], [7.787, 0.838, 15.8], [1.268, 4.047, 14.47], [8.666, 7.542, 13.773], [2.925, 5.941, 16.464], [4.129, 7.297, 16.534], [2.691, 7.522, 12.03], [8.266, 5.934, 16.506], [0.253, 2.535, 13.785], [0.613, 10.261, 14.057], [6.947, 6.337, 17.771], [4.798, 9.445, 19.402], [7.095, 2.072, 18.015], [1.521, 6.169, 17.584], [7.667, 7.743, 12.263]]}, "run_times": ["melt and quench of 2 cells with the learned potential PET-MAD, 64 runs (167 atoms): 2,158 to 6,281 s each on 4 vCPUs (AMD EPYC, Intel Xeon).", "r²SCAN relaxation, 128 runs (167 atoms): 103 to 1,185 s each on 16 vCPUs (AMD EPYC, Intel Xeon).", "HSE06 single point, 4 runs (167 atoms): 488 to 725 s each on 16 vCPUs (AMD EPYC, Intel Xeon)."]}